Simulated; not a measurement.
{"material": "amorphous Y₀.₉Hf₀.₁O₁.₁₃N₀.₂₈ on GaN", "family": "amorphous insulators on GaN and silicon carbide", "design": {"channel": "GaN", "host": "Y", "guest": "Hf", "share": 0.1, "nitrogen": 0.2}, "what": "one cell of amorphous Y₀.₉Hf₀.₁O₁.₁₃N₀.₂₈", "formula": "Hf4Y37N11O47", "method": "Quenched from the melt with the learned potential PET-MAD, which also gave the vibrations, and relaxed with its cell in r²SCAN (our DFT code). The gap with vibrations is from one snapshot, so its difference from the gap at rest is noisy. A gap is at Γ. It passes over one filled level for every 20 anions, and up to as many empty ones that are spread over fewer than ten atoms. The optical permittivity is from r²SCAN in VASP.", "check_against_measurements": {"summary": "Barriers for holes were compared with 18 photoemission values from three groups, mostly of simple oxides on GaN. A change of insulator within one group's values was 0.63 eV off, against 1.03 eV for predicting no change, but among the metal oxides alone it was hardly better than predicting no change. Barriers for electrons failed the same check (1.6 eV off, no better than no change), and oxynitrides, the interface's own dipole and the other properties are unchecked.", "properties": {"barrier for holes": {"bar": "missed, with an error in a change of 0.63 eV, where 0.5 was allowed and predicting no change gives 1.03", "least_change_taken_as_resolved": "0.65 eV"}}, "failed": {"barrier for electrons": "an error in a change of 1.63 eV, against a bar of 0.50 and 1.60 for predicting no change"}}, "known_limit": "Against 12 measured cases on GaN and SiC, ten of this method's conduction edges were within about 0.8 eV, as often high as low. MgO's was about 3 eV too low, and that of an oxide of Al and Ti 1.5 eV too high. So a change in the barrier for electrons between insulators was no better than predicting none.", "caveats": ["By our own rule, a cell is partly crystallised if its cations' strongest Bragg peak is over half a perfect crystal's. Glassy ones have 0.15 to 0.4 of it, and some lie between.", "The hybrid's gaps of these glasses can miss those of real films by about 2 eV either way. Silica's is 9.9 eV against a measured 8.9 (Afanas'ev and Stesmans, 2000), and MgO's barriers on GaN are 2.3 eV for holes and 0.1 for electrons, against a measured 1.2 and 2.8 (Supardan and colleagues, 2019)."], "quench_ps": 13.8, "partly_crystallised": true, "density_g_cm3": 5.364, "optical_permittivity_zz": 4.24, "gap_ev": {"r2scan": 2.719, "hse06": 3.508, "dielectric_dependent_pbe0": 4.12, "dielectric_dependent_pbe0_with_vibrations": 3.704}, "cations": {"Hf": {"anions_around": 5.25, "median_bond_angstrom": 2.084}, "Y": {"anions_around": 6.027, "median_bond_angstrom": 2.306}}, "largest_force_left_ev_angstrom": 0.061, "structure_from_learned_potential": {"lattice_angstrom": [[11.494, 0.0, 0.0], [0.0, 11.494, 0.0], [0.0, 0.0, 11.494]], "sites_fractional": [["Hf", 0.0095, 0.0565, 0.2871], ["O", 0.1818, 0.3144, 0.9628], ["N", 0.9436, 0.2353, 0.8973], ["Y", 0.9078, 0.1136, 0.5624], ["Y", 0.3313, 0.7563, 0.0308], ["Y", 0.211, 0.303, 0.3597], ["Y", 0.8143, 0.8465, 0.8222], ["Y", 0.2006, 0.0485, 0.5254], ["O", 0.8299, 0.4473, 0.265], ["N", 0.4202, 0.9109, 0.9638], ["O", 0.4415, 0.997, 0.2167], ["Y", 0.4585, 0.1067, 0.3911], ["O", 0.4609, 0.1842, 0.7686], ["Y", 0.9887, 0.5532, 0.1896], ["N", 0.0668, 0.6981, 0.5529], ["Y", 0.4062, 0.3098, 0.6257], ["Y", 0.9195, 0.5655, 0.5943], ["N", 0.4337, 0.429, 0.009], ["Y", 0.733, 0.5991, 0.3507], ["Y", 0.0287, 0.2678, 0.0693], ["O", 0.0694, 0.3714, 0.2304], ["O", 0.5564, 0.1996, 0.5449], ["Y", 0.7021, 0.3286, 0.1701], ["O", 0.6135, 0.2125, 0.3027], ["Y", 0.5653, 0.0295, 0.0453], ["Y", 0.4386, 0.5667, 0.369], ["O", 0.5301, 0.4416, 0.7616], ["O", 0.4108, 0.1673, 0.9986], ["Y", 0.5431, 0.8414, 0.2816], ["Y", 0.4235, 0.8178, 0.5692], ["Hf", 0.3257, 0.3067, 0.057], ["O", 0.2804, 0.4737, 0.3701], ["Y", 0.2909, 0.0436, 0.107], ["O", 0.3076, 0.2277, 0.213], ["Y", 0.5926, 0.5787, 0.6376], ["Y", 0.0317, 0.6149, 0.9057], ["O", 0.61, 0.9665, 0.423], ["Y", 0.9724, 0.7945, 0.3903], ["O", 0.6773, 0.939, 0.179], ["N", 0.6873, 0.1874, 0.0377], ["Y", 0.7956, 0.7925, 0.1235], ["N", 0.6713, 0.9892, 0.8761], ["O", 0.3094, 0.6918, 0.4662], ["O", 0.9353, 0.9182, 0.2032], ["O", 0.0566, 0.1713, 0.4181], ["Y", 0.6409, 0.3386, 0.4539], ["Y", 0.0481, 0.9006, 0.0502], ["O", 0.6882, 0.4365, 0.0064], ["O", 0.0682, 0.1504, 0.6677], ["N", 0.9689, 0.4859, 0.7687], ["Y", 0.0973, 0.3274, 0.7722], ["O", 0.017, 0.8024, 0.8111], ["Y", 0.1714, 0.7546, 0.7043], ["O", 0.101, 0.0931, 0.1457], ["O", 0.5875, 0.4714, 0.2711], ["Y", 0.5714, 0.5676, 0.0762], ["Y", 0.7178, 0.8493, 0.5457], ["O", 0.5632, 0.7148, 0.4554], ["O", 0.7218, 0.7473, 0.9575], ["O", 0.9837, 0.7184, 0.0565], ["O", 0.4228, 0.6804, 0.7059], ["N", 0.6875, 0.7431, 0.7021], ["O", 0.3988, 0.7144, 0.22], ["O", 0.268, 0.4027, 0.7296], ["O", 0.8851, 0.1816, 0.2339], ["O", 0.9159, 0.9818, 0.9336], ["Y", 0.2558, 0.8158, 0.3193], ["O", 0.8038, 0.2331, 0.4735], ["Y", 0.9362, 0.3329, 0.373], ["Hf", 0.1568, 0.5823, 0.4492], ["O", 0.1152, 0.9398, 0.3766], ["Y", 0.3553, 0.0236, 0.8197], ["N", 0.0395, 0.4529, 0.4822], ["Y", 0.554, 0.8051, 0.8434], ["O", 0.8049, 0.9892, 0.6619], ["O", 0.6475, 0.699, 0.2054], ["O", 0.3532, 0.9403, 0.4377], ["Y", 0.617, 0.0906, 0.6979], ["O", 0.1124, 0.6721, 0.3051], ["O", 0.74, 0.4946, 0.525], ["Y", 0.3717, 0.5321, 0.8356], ["O", 0.494, 0.9404, 0.6973], ["O", 0.9644, 0.4663, 0.0207], ["O", 0.8267, 0.7183, 0.4812], ["N", 0.2228, 0.9363, 0.6882], ["Y", 0.8381, 0.3954, 0.8807], ["O", 0.8751, 0.6842, 0.2623], ["N", 0.3132, 0.1983, 0.4886], ["Hf", 0.7925, 0.122, 0.9149], ["O", 0.7169, 0.2357, 0.7944], ["O", 0.2186, 0.6572, 0.8882], ["Y", 0.064, 0.0096, 0.7981], ["O", 0.88, 0.9858, 0.4197], ["O", 0.2146, 0.8676, 0.1381], ["Y", 0.5577, 0.3022, 0.9003], ["O", 0.4941, 0.4523, 0.5153], ["O", 0.4739, 0.6622, 0.9491], ["Y", 0.7377, 0.0671, 0.3076], ["O", 0.1856, 0.0176, 0.9337]]}, "structure_after_r2scan": {"lattice_angstrom": [[11.733, -0.038, -0.597], [-0.038, 11.278, 0.01], [-0.597, 0.01, 11.516]], "sites_fractional": [["Hf", 0.0169, 0.0324, 0.2931], ["O", 0.2082, 0.4186, 0.8758], ["N", 0.9235, 0.2067, 0.9468], ["Y", 0.9643, 0.0778, 0.5701], ["Y", 0.3207, 0.7558, 0.026], ["Y", 0.2119, 0.2877, 0.3342], ["Y", 0.7988, 0.8349, 0.8308], ["Y", 0.2373, 0.0283, 0.5129], ["O", 0.786, 0.4062, 0.3252], ["N", 0.3973, 0.917, 0.9527], ["O", 0.4424, 0.0214, 0.2105], ["Y", 0.4786, 0.1014, 0.3938], ["O", 0.443, 0.1983, 0.759], ["Y", 0.0186, 0.5578, 0.192], ["N", 0.0825, 0.6936, 0.5711], ["Y", 0.4159, 0.3256, 0.5936], ["Y", 0.9251, 0.569, 0.6003], ["N", 0.4477, 0.4308, 0.9929], ["Y", 0.7276, 0.5955, 0.3466], ["Y", 0.0251, 0.2627, 0.1057], ["O", 0.0446, 0.3753, 0.2614], ["O", 0.5671, 0.1987, 0.5552], ["Y", 0.6655, 0.3384, 0.1769], ["O", 0.6151, 0.2163, 0.317], ["Y", 0.5374, 0.0359, 0.0494], ["Y", 0.435, 0.5553, 0.3496], ["O", 0.5245, 0.4474, 0.7434], ["O", 0.3637, 0.1693, 0.9759], ["Y", 0.5406, 0.8405, 0.2793], ["Y", 0.4599, 0.8042, 0.5566], ["Hf", 0.3102, 0.3345, 0.9984], ["O", 0.279, 0.4561, 0.3848], ["Y", 0.2735, 0.0542, 0.1041], ["O", 0.2371, 0.2987, 0.1411], ["Y", 0.6017, 0.5782, 0.6301], ["Y", 0.0757, 0.5746, 0.9083], ["O", 0.625, 0.9615, 0.4278], ["Y", 0.9866, 0.7712, 0.3951], ["O", 0.6719, 0.9502, 0.183], ["N", 0.655, 0.1899, 0.0466], ["Y", 0.7851, 0.8122, 0.1278], ["N", 0.6496, 0.9831, 0.8804], ["O", 0.3315, 0.6778, 0.4636], ["O", 0.964, 0.8863, 0.1973], ["O", 0.0744, 0.1513, 0.4326], ["Y", 0.6786, 0.3248, 0.479], ["Y", 0.052, 0.8601, 0.0353], ["O", 0.7021, 0.4385, 0.9967], ["O", 0.0121, 0.2049, 0.7048], ["N", 0.9654, 0.4794, 0.7694], ["Y", 0.1033, 0.3682, 0.7002], ["O", 0.9932, 0.7684, 0.8548], ["Y", 0.1238, 0.8012, 0.727], ["O", 0.1275, 0.1117, 0.2002], ["O", 0.5753, 0.4946, 0.2356], ["Y", 0.5929, 0.5858, 0.0525], ["Y", 0.7534, 0.8609, 0.5431], ["O", 0.5713, 0.6972, 0.4334], ["O", 0.7103, 0.7317, 0.9653], ["O", 0.1057, 0.6725, 0.0744], ["O", 0.4458, 0.6821, 0.7], ["N", 0.6631, 0.7803, 0.6813], ["O", 0.3953, 0.7151, 0.2179], ["O", 0.2718, 0.4615, 0.6406], ["O", 0.8981, 0.1599, 0.2386], ["O", 0.8861, 0.9581, 0.9662], ["Y", 0.2533, 0.7927, 0.315], ["O", 0.8247, 0.1934, 0.4801], ["Y", 0.9434, 0.3173, 0.3966], ["Hf", 0.1851, 0.5626, 0.4995], ["O", 0.1266, 0.9155, 0.3887], ["Y", 0.3199, 0.0421, 0.8153], ["N", 0.0441, 0.444, 0.5187], ["Y", 0.5269, 0.8168, 0.8383], ["O", 0.8702, 0.9611, 0.6869], ["O", 0.6511, 0.7145, 0.2028], ["O", 0.3741, 0.9237, 0.4216], ["Y", 0.5833, 0.0875, 0.7123], ["O", 0.1204, 0.6512, 0.3369], ["O", 0.7482, 0.4964, 0.5527], ["Y", 0.3677, 0.5493, 0.8079], ["O", 0.4385, 0.9508, 0.6896], ["O", 0.9831, 0.4487, 0.0279], ["O", 0.8352, 0.7114, 0.4755], ["N", 0.1582, 0.9937, 0.681], ["Y", 0.8524, 0.3805, 0.8849], ["O", 0.8768, 0.6608, 0.2455], ["N", 0.3305, 0.1905, 0.4612], ["Hf", 0.7645, 0.1134, 0.9476], ["O", 0.7087, 0.225, 0.8115], ["O", 0.2277, 0.6822, 0.855], ["Y", 0.0011, 0.0705, 0.8386], ["O", 0.8915, 0.9601, 0.4126], ["O", 0.2209, 0.8761, 0.1398], ["Y", 0.5631, 0.3202, 0.891], ["O", 0.5208, 0.4464, 0.4942], ["O", 0.4614, 0.6728, 0.9447], ["Y", 0.7479, 0.0765, 0.3206], ["O", 0.1485, 0.0126, 0.948]]}, "run_times": ["r²SCAN and HSE06 on the channel's crystal in our DFT code (4 atoms): 11 s on 16 vCPUs (Intel Xeon).", "melt, quench and vibrations of the glass with PET-MAD, 6 runs (99 atoms): 1,020 to 1,263 s each on 4 vCPUs (Intel Xeon).", "r²SCAN relaxation of the glass in our DFT code, 6 runs (99 atoms): 107 to 675 s each on 16 vCPUs (AMD EPYC, Intel Xeon).", "levels of the glass in our DFT code, once with HSE06 and twice with dielectric-dependent PBE0, 6 runs (99 atoms): 338 to 445 s each on 16 vCPUs (AMD EPYC, Intel Xeon).", "melt and quench of the insulator on the channel with PET-MAD, 10 runs (282 atoms): 803 to 6,969 s each on 16 vCPUs (AMD EPYC, Intel Xeon).", "r²SCAN relaxation of the stack in our DFT code, 10 runs (372 atoms): 495 to 2,104 s each on 16 vCPUs (AMD EPYC, Intel Xeon)."]}